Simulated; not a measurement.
{"formula": "Cs3Ca2NpS6", "space_group": "C2/m", "property": "electric field gradients and quadrupole couplings", "method": {"name": "r²SCAN+rVV10", "program": "dft", "known_error": "In our tests on 74 crystals, none a known magnet or with a U, 83 quadrupole couplings lay typically 10% from the measured ones, but small ones can be far off, and in four salts with nearly degenerate d orbitals Fe's Mössbauer splittings were mostly 1.6 to 3 times too large."}, "notes": ["The gradients are for atoms at rest. Vzz is the tensor's principal value of largest size. A coupling is the size of eQVzz/h, for the isotope's tabulated quadrupole moment Q (Stone, IAEA, INDC(NDS)-0833, 2021). A site's number counts its element's sites in the structure's order.", "Spin–orbit coupling is left out, which can move the gradients at and beside Np. In our tests it moved some heavy elements' by next to nothing, and Bi's in Bi₂Se₃ by over half.", "The gradients are those of the magnetic state, whose order, uneven filling of the orbitals or slight distortion can give a site a gradient or an asymmetry that the structure's symmetry forbids. Where it makes a site's atoms differ, the largest is given. An NQR line leaves out the hyperfine field of that order, which would split it.", "The remaining notes are on the crystal's structure and ground state.", "A partly filled 5f shell has several states in r²SCAN, and a calculation can end in one that is up to 0.1 eV per atom above the lowest, with another gap and another ranking of the magnetic orders.", "The ground state's moments on neptunium are the spins alone, without the orbital moments that spin–orbit coupling brings. The real moments on neptunium, and their order, may be quite different, or they may vanish.", "r²SCAN puts the filled 5f levels of neptunium too high and the empty ones too low, so the real gap may be much wider than r²SCAN's.", "r²SCAN+rVV10 can choose the wrong magnetic order, or give one to a crystal that really has none."], "caution": "The crystal's structure or ground state is in some doubt; see the notes after the results.", "values": {"sites": {"Cs1": {"Vzz_1e21_V_per_m2": -18.0, "asymmetry": 0.03, "isotope": "133Cs", "quadrupole_coupling_size_MHz": 1.49, "highest_NQR_line_MHz": 0.32}, "Cs2": {"Vzz_1e21_V_per_m2": -17.1, "asymmetry": 0.05, "isotope": "133Cs", "quadrupole_coupling_size_MHz": 1.42, "highest_NQR_line_MHz": 0.303}, "Ca": {"Vzz_1e21_V_per_m2": 1.1, "asymmetry": 0.19, "isotope": "43Ca", "quadrupole_coupling_size_MHz": 1.09, "highest_NQR_line_MHz": 0.232}, "Np": {"Vzz_1e21_V_per_m2": null}, "S1": {"Vzz_1e21_V_per_m2": 1.95, "asymmetry": 0.18, "Vzz_axis": "at 17° to its shortest bond (to Np)", "isotope": "33S", "quadrupole_coupling_size_MHz": 3.27, "highest_NQR_line_MHz": 1.64}, "S2": {"Vzz_1e21_V_per_m2": 2.01, "asymmetry": 0.26, "isotope": "33S", "quadrupole_coupling_size_MHz": 3.38, "highest_NQR_line_MHz": 1.71}}}, "structure": {"cell": {"a": 7.109, "b": 12.33, "c": 8.315, "beta": 106.53}, "sites": [["Cs", "2a", 0, 0, 0], ["Cs", "4g", 0, 0.3253, 0], ["Ca", "4h", 0, 0.1658, 0.5], ["Np", "2d", 0, 0.5, 0.5], ["S", "4i", 0.2529, 0, 0.6863], ["S", "8j", 0.2151, 0.3446, 0.6813]], "relaxed_in": "r²SCAN+rVV10", "starting_structure": "a calculated one from the Alexandria database"}, "ground_state": {"method": "r²SCAN+rVV10", "program": "dft", "energy_above_hull_meV_per_atom": 15, "magnetic_order": "ferromagnetic", "kind_of_order_is_decided_in_this_method": false}, "notes_on_the_results": {"notes": ["In 10²¹ V/m², Vzz comes out as +7.24 (asymmetry 0.38) at Np. That isn't given as a value, since the f shell may be partly filled, and this calculation can't be relied on for which of its orbitals are filled.", "By Löwdin's projections, S1's p orbital along the axis of Vzz holds 1.50 electrons, and the two across it 1.60 each on average; S2's p orbital along the axis of Vzz holds 1.49 electrons, and the two across it 1.60 each on average. These counts move charge from anions to cations, so they compare only between sites with like neighbours, and to about 0.03 electron. In our tests an imbalance of under 0.2 electron followed the gradient poorly.", "The remaining notes are on the crystal's structure and ground state.", "The magnetic order is undecided, since the lowest states are too close to rank with confidence.", "The gap depends on the order: in r²SCAN+rVV10 and on the same k-points, another state, with opposed spins and no net moment, has a gap that is 0.08 eV wider.", "A distortion to a lower symmetry strains the crystal by up to 0.3% and shifts atoms by up to 0.01 Å, which is averaged out in the structure that is given."]}, "run_times": {"this_property": ["r²SCAN+rVV10 single point with electric field gradients (24 atoms, 64 k-points, spin-polarised): 58 s on 16 vCPUs (AMD EPYC).", "r²SCAN+rVV10 single point (24 atoms, 64 k-points, spin-polarised): 71 s on 16 vCPUs (AMD EPYC).", "Together these used 34 vCPU-minutes."]}}